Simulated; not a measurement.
{"formula": "MgRhIr2", "space_group": "Imm2", "property": "relaxed structure and formation energy", "method": {"name": "r²SCAN", "program": "dft", "known_error": "On alloys and other crystals with few anions or none in our tests, it missed measured formation enthalpies by 0.05 eV per atom and volumes by 1.5% on average. Its competing phases and elements may have used one too. Put on one zero, their energies agreed within 0.13 meV per atom in nine of ten, but about one magnetic run in fifty ended in another state."}, "notes": ["A learned potential took the relaxation's first steps, and DFT finished it. No distortion of lower symmetry was looked for, except any that an order of spins or orbitals brings, so the crystal may be unstable against one.", "The values with spin–orbit coupling rest on a further run, with no atom moved. All the others leave it out.", "The hull is built from a list of measured and predicted phases of these elements, in the same method. Most of those were relaxed by a learned potential and then loosely by DFT, which in a few left the potential's cell as it was.", "In our tests the cohesive energies of 22 transition metals missed by 0.4 eV per atom on average, and a compound carries its elements' errors in proportion.", "The states at the Fermi level are averaged over about 0.1 eV.", "The formation energy is relative to hcp Mg, fcc Rh and fcc Ir.", "Our list of phases has no other structure of this formula, so none was compared."], "structure": {"cell": {"a": 2.747, "b": 8.792, "c": 4.731}, "sites": [["Mg", "2a", 0, 0, 0], ["Rh", "2b", 0, 0.5, 0.0148], ["Ir", "4d", 0, 0.2453, 0.3312]], "relaxed_in": "r²SCAN", "before_relaxation": {"source": "a calculated one, made by putting other elements into a structure from the Materials Project or the Crystallography Open Database and relaxing it with the learned potential PET-OMat", "space_group": "Imm2", "cell": {"a": 2.77, "b": 8.915, "c": 4.737}, "sites": [["Mg", "2a", 0, 0, 0], ["Rh", "2b", 0, 0.5, 0.0164], ["Ir", "4d", 0, 0.2437, 0.3318]]}}, "values": {"formation_energy_eV_per_atom": -0.286, "energy_above_hull_meV_per_atom": 0, "cohesive_energy_eV_per_atom": 5.64, "band_gap_eV": 0.0, "states_at_fermi_level_per_eV_per_atom": 0.47, "unenhanced_sommerfeld_coefficient_mJ_per_K2_per_mol_of_atoms": 1.1, "density_g_per_cm3": 14.87, "volume_Å3_per_atom": 14.28, "magnetic_order": "none", "formation_energy_with_spin_orbit_eV_per_atom": -0.288, "band_gap_with_spin_orbit_eV": 0.0, "states_at_fermi_level_with_spin_orbit_per_eV_per_atom": 0.49, "dimensions_of_bonding": 3, "is_polar": true, "nearest_neighbours_Å": {"Mg–Ir": 2.67, "Mg–Rh": 2.67}, "neighbours": {"Mg": "6 Ir (2 at 2.67 and 4 at 2.75 Å), 4 Rh (2 at 2.67 and 2 at 2.80 Å) and 2 Mg at 2.75 Å [anticuboctahedron]", "Rh": "4 Mg (2 at 2.67 and 2 at 2.80 Å), 6 Ir (2 at 2.69 and 4 at 2.70 Å) and 2 Rh at 2.75 Å [anticuboctahedron]", "Ir": "3 Mg (1 at 2.67 and 2 at 2.75 Å), 3 Rh (1 at 2.69 and 2 at 2.70 Å) and 6 Ir (4 at 2.74 and 2 at 2.75 Å) [anticuboctahedron]"}, "lowest_mixture_of_other_formulas": [{"formula": "MgIr3", "space_group": "Imm2", "share_of_atoms": 0.625, "formation_energy_eV_per_atom": -0.28, "structure_is_by_analogy": true}, {"formula": "MgRh6Ir", "space_group": "Fm-3m", "share_of_atoms": 0.25, "formation_energy_eV_per_atom": -0.177, "structure_is_by_analogy": true}, {"formula": "MgRh", "space_group": "Pm-3m", "share_of_atoms": 0.125, "formation_energy_eV_per_atom": -0.467, "structure_is_from": "the Materials Project"}], "energy_above_that_mixture_meV_per_atom": -8}, "notes_on_the_results": {"notes": ["The relaxed crystal is itself among the listed phases, one from OQMD.", "No lower state came from starting with parallel spins."]}, "run_times": {"relaxation_and_ground_state": ["r²SCAN single point, 4 runs (4 atoms): from 9 s (540 k-points, light settings) to 12 s (540 k-points, spin-polarised, light settings) on 4 vCPUs (AMD EPYC), summing to 43 s.", "r²SCAN relaxation (4 atoms, 648 k-points, 6 steps): 19 s on 4 vCPUs (AMD EPYC).", "r²SCAN relaxation (4 atoms, 3,645 k-points, 5 steps): 19 s on 16 vCPUs (AMD EPYC).", "r²SCAN single point with band energies (4 atoms, 784 k-points, bands at 588 k-points): 28 s on 4 vCPUs (AMD EPYC).", "r²SCAN single point with density of states (4 atoms, 3,087 k-points): 30 s on 4 vCPUs (AMD EPYC).", "r²SCAN+SOC single point with density of states (4 atoms, 3,087 k-points): 37 s on 16 vCPUs (AMD EPYC).", "Together these used 23 vCPU-minutes."]}}